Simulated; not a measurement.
{"formula": "Ta2Co2GaSb", "space_group": "I-42d", "property": "elastic stiffness", "method": {"name": "r²SCAN, from the stresses under strains of about 1% with the atoms relaxed, at 0 K", "program": "dft", "known_error": "In our tests of r²SCAN on semiconductors and insulators without moments, the bulk modulus was typically 6% from the measured one (167 crystals), and the shear modulus 4%, mostly too high (57)."}, "notes": ["The constants are the independent ones, in Voigt's notation, with x along a and y in the plane of a and b.", "The first three moduli are a polycrystal's, as Hill's means of Reuss's and Voigt's bounds, and they give the sound speeds and the Debye temperature. The hydrostatic bulk modulus is a single crystal's, in the limit of zero pressure. The minimum conductivity is Cahill's estimate of what vibrations alone would carry in the same solid fully disordered, at high temperature, and isn't the crystal's.", "An elastically stable crystal can still have unstable vibrations.", "The values leave out spin–orbit coupling.", "The remaining notes are on the crystal's structure and ground state.", "In an intermetallic compound, boride, carbide or silicide of a transition metal, the gap in r²SCAN can be too wide as well as too narrow."], "structure": {"cell": {"a": 5.809, "c": 11.577}, "sites": [["Ta", "8c", 0, 0, 0.2428], ["Co", "8d", 0.2501, 0.25, 0.125], ["Ga", "4a", 0, 0, 0], ["Sb", "4b", 0, 0, 0.5]], "relaxed_in": "r²SCAN", "starting_structure": "a calculated one from the Open Quantum Materials Database"}, "values": {"bulk_modulus_GPa": 188, "shear_modulus_GPa": 103, "young_modulus_GPa": 262, "poisson_ratio": 0.27, "elastically_stable": true, "elastic_constants_GPa": {"C11": 339, "C12": 114, "C13": 113, "C33": 336, "C44": 97.1, "C66": 98.7}, "density_g_per_cm3": 11.4, "hydrostatic_bulk_modulus_GPa": 188, "bulk_modulus_bounds_GPa": [188, 188], "shear_modulus_bounds_GPa": [103, 104], "universal_anisotropy_index": 0.03, "bulk_over_shear_modulus": 1.82, "young_moduli_along_x_y_z_GPa": [282, 282, 280], "linear_compressibilities_along_x_y_z_per_TPa": [1.76, 1.76, 1.79], "longitudinal_sound_speed_km_per_s": 5.34, "transverse_sound_speed_km_per_s": 3.01, "mean_sound_speed_km_per_s": 3.35, "debye_temperature_K": 393, "minimum_lattice_thermal_conductivity_W_per_m_K": 0.98}, "ground_state": {"method": "r²SCAN", "program": "dft", "energy_above_hull_meV_per_atom": 0, "magnetic_order": "none"}, "run_times": {"this_property": ["r²SCAN relaxation in a fixed cell for the elastic constants, 4 runs (12 atoms, 5×5×5 k-mesh, 4 steps): 12 to 21 s each on 16 vCPUs (AMD EPYC), summing to 70 s."]}}